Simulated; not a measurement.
{"film": "amorphous Ga–Zn oxide (Ga:Zn = 2:1)", "defect": "one added H", "series": "Added H atoms in amorphous Ga–Zn oxide (Ga:Zn = 2:1), from site to site", "method": "Plane-wave PAW DFT in our DFT code, at the one k-point (¼, ¼, ¼) and at the film's own fixed lattice. r²SCAN found the structures, with the middle of a smooth cutoff at 330 eV in the searches and then at 540 eV. HSE06, DD-PBE0 and HISS are single points at those structures, at 510 eV. DD-PBE0 has 1/ε∞ = 0.313 of exact exchange, by the film's calculated ε∞, and HISS is a double range-separated hybrid. An even number of electrons was relaxed without spin, and then tested for a lower magnetic state in r²SCAN, but in the hybrids only at saddles with a narrow gap. \"HSE06, relaxed\" is no single point, but has each structure converged again in HSE06. At each charge DFT relaxed starting structures about the site, and for a full shell that stayed there a learned potential proposed more. The lowest form at the site was taken, which needn't be the lowest in the cell. Where hops were searched, it then settled, step by step, into any lower minimum that it reaches with its electrons kept, either over less than 0.2 eV or, if that minimum is no hop away, by a way no higher than its lowest hop. Values are for the settled form unless they say otherwise. H was searched throughout one sphere, of radius 3.5 Å about an O, so its forms lie at different places. At +1 it's a hydroxyl. At −1 it was searched as H⁻ on metal, and separately as a hydroxyl beside two electrons that metals trap within 4.2 Å of the H, and a level takes the lower of those in each method unless it says otherwise. That second search mostly began by drawing two metals together as the O between them made way. It had no learned potential, hops or settling, so how fast its form arises is unknown, and charge 0 wasn't started from it. A hop moves an O or H by over 1.5 Å to another site, or changes what an H is bonded to. It keeps any trapped electrons at every minimum and saddle on its way, and in r²SCAN has a barrier back of at least 0.15 eV. Its barrier is r²SCAN's highest saddle over the start, with no zero-point energy or correction for images. Where it has several, those within 0.1 eV of that one were tested too, and some lower ones, as where its prefactor is large. Its rate adds the waiting time over any of them that lengthens the wait by a quarter or more in some method. An untested one may still be the slowest. A rate is along that one way, and counts no time in any minimum but the start. A hop's end may fall further. A single hop may be undone, so these aren't the activation energies of diffusion. Climbing-image nudged elastic bands (NEBs) ran towards the likeliest neighbouring minima. A saddle was sought at each hump, and any that converged was relaxed down both sides, until saddles, or NEBs with no hump, joined the two ends, or a few rounds had run. The lowest hops found are given, with each sort of end in turn. Rates are from harmonic transition-state theory with quantum modes and no thermal expansion, times Skodje and Truhlar's tunnelling factor for a parabolic barrier. A prefactor is one saddle's rate divided by exp(−barrier/kT), so it includes the zero-point energy, which the barrier leaves out. Every method's rate has r²SCAN's prefactor, in which any other mode within 15 cm⁻¹ of zero counts as 15. The modes are the whole cell's, at the lower cutoff. Structures and charges are r²SCAN's. In, Ga and Zn count as bonded to O within 2.65, 2.35 and 2.5 Å, and to H within 2.45, 2.2 and 2.25. A bond to O is broken or made if it passes that by 0.15 Å on both sides. Coordinates are in Å from the O, the vacant site, the H or the middle of two H.", "film's_making": "The film is modelled by 8 cubic, periodic and stoichiometric cells of 168 atoms, with no surface and no hydrogen of their own. A learned potential cooled each from a melt, at 10 K/ps from 1,900 to 700 K, at no pressure. r²SCAN relaxed the cells to zero pressure, though a cube keeps a shear stress of about 1 GPa, and aged them: it put a vacancy (neutral, and +2) or a proton at each O, or a hydride beside each metal atom, relaxed, undid that and relaxed again, and kept any form that was over 0.04 eV lower with no O–O or metal–metal bond. A wider search can still find lower ones. A sputtered or ALD film isn't made so, and its structure may differ.", "known_errors": "At 34 sites r²SCAN's search was repeated with twice the effort and another seed. Of their 50 lowest barriers, 37 stayed within 0.05 eV. The rest moved by a median of 24%, and three several-fold, mostly as the defect began in another form. At the full cutoff and with opposite finite differences, 12 hops' r²SCAN prefactors moved by 0.08 of a decade (root mean square; 20%), but the harmonic approximation itself wasn't tested. Converged again in cells eight times as large, in r²SCAN at the lower cutoff, 61 barriers moved by 0.10 eV (root mean square; 12% of their mean), and most where the defect rearranges the film widely. Nine more had saddles whose filled level lay over r²SCAN's conduction edge or within 0.3 eV of it, and at least four of those ionised. Even with their electrons kept at the defect, the nine fell by 25% on average (17% in HSE06 at those structures), and two by over 75%. At the same structures, 31 r²SCAN barriers differed in VASP by 0.05 eV (root mean square; 6%). Against the RPA at the same structures, 36 barriers of defects with H were on average 12% lower in r²SCAN, and 7 to 8% in HSE06 and DD-PBE0, while HISS's scattered by 12%. For 24 of bare vacancies, the root mean square difference was 5% in HSE06 and DD-PBE0, 10% in r²SCAN and 14% in HISS. ", "lab_check": "We found no measurement of single hops in a film, or of H⁻'s, so only H⁺'s long-range diffusion was tested. For H⁺ in crystalline In₂O₃, HSE06's diffusivity at 450 °C was 6 times the measured one, within our bar of 30 times, but its activation energy was 44% (0.21 eV) too high, which misses our bar of 25%. In amorphous InGaZnO₄, HSE06's diffusivity (a geometric mean of eight cells) was off from four measured ones by a factor of 12 (from the logarithms' root mean square), within the bar of 30, being about 12 times too low at 100 °C and 19 times too high at 400. Its activation energy was 54% (0.44 eV) over the slope through those four, which misses the bar of 25%, and the other methods' were 46 to 68% over. The search was widened after the first comparison, in which HSE06 had a factor of 14 and 61%. The four are from one study, by way of a later paper's figure, of films rich in H whose ratio we took to be 1:1:1, and don't lie on one line: deuterium's slope up to 200 °C is 0.89 eV, and H's from 300 °C is 1.29. In crystalline ZnO, where we set no bar as measured slopes disagree, HSE06's diffusivity at 300 °C was about 85 times two measured ones, which traps may lower. Models of films' anneals and transistors' drift that were built on like calculations have missed their tests against measurements.", "cell": {"atoms": "Ga48 Zn24 O96", "side_Å": 12.79, "film's_density_g/cm³": 5.08}, "site": "cell 5, site 152, an O that was chosen at random, apart from its cell's others", "charges": [{"charge": "+1", "start": {"hydrogen_is": "a hydroxyl", "hydrogen": [{"nearest_O_Å": 0.971, "next_O_Å": 2.1, "between_those_O_Å": 2.63, "nearest_O's_metals": "Ga at 1.93 Å (5 O), Zn at 2.18 Å (5 O), Zn at 2.24 Å (5 O)", "Bader_charge_e": 0.59}]}, "search": "22 relaxations at neighbouring places, 45 NEBs and 43 saddles", "hops": [{"hop": "the proton moves to another O", "saddles_on_the_way": 1, "H_moves_Å": [1.03], "film's_change": {"furthest_move": "Ga by 0.47 Å", "bonds_broken": "1 Ga–O"}, "saddle": {"its_unstable_mode_moves_most": "H", "hydrogen": [{"nearest_O_Å": 1.218, "next_O_Å": 1.23, "between_those_O_Å": 2.41, "nearest_O's_metals": "Ga at 1.85 Å (4 O), Zn at 2.15 Å (5 O), Zn at 2.21 Å (5 O)", "Bader_charge_e": 0.62}], "atoms_within_3.5_Å_of_the_moving_H_xyz": "H 0.00 0.00 0.00; O -0.27 -1.19 0.00; O 0.00 1.18 -0.36; Ga -1.24 -0.80 -1.52; Ga 1.65 2.06 -0.18; Zn -1.38 2.30 0.43; Zn -1.74 -1.83 1.43; O -0.47 0.16 -2.88; O -1.08 1.66 2.27; Zn 1.18 -2.80 0.42; Zn 0.00 2.01 -2.40; O 1.97 1.90 1.62; O -2.99 -0.15 -1.22; O 2.69 1.34 -1.47; O 2.94 -1.77 0.07", "imaginary_wavenumber_cm⁻¹": 857}, "end": {"hydrogen_is": "a hydroxyl", "hydrogen": [{"nearest_O_Å": 1.005, "next_O_Å": 1.65, "between_those_O_Å": 2.61, "nearest_O's_metals": "Ga at 1.91 Å (4 O), Zn at 1.98 Å (4 O), Zn at 2.22 Å (5 O)", "Bader_charge_e": 0.63}]}, "end_over_the_start_eV": {"r²SCAN": 0.18, "HSE06": 0.16, "DD-PBE0": 0.16, "HISS": 0.16, "HSE06, relaxed": 0.16}, "barrier_eV": {"r²SCAN": 0.34, "HSE06": 0.33, "DD-PBE0": 0.39, "HISS": 0.47, "HSE06, relaxed": 0.33}, "barrier's_range_across_methods": {"eV": 0.14, "percent_of_their_mean": 38}, "zero-point_change_eV": -0.15, "rates": {"100 °C": {"prefactor_THz": 770.0, "log10_of_the_rate_per_second": {"r²SCAN": 10.4, "HSE06": 10.4, "DD-PBE0": 9.6, "HISS": 8.5, "HSE06, relaxed": 10.4}, "range_in_decades": 1.9, "H's_rate_over_D's": 3.0}, "250 °C": {"prefactor_THz": 260.0, "log10_of_the_rate_per_second": {"r²SCAN": 11.2, "HSE06": 11.2, "DD-PBE0": 10.7, "HISS": 9.9, "HSE06, relaxed": 11.2}, "range_in_decades": 1.4, "H's_rate_over_D's": 2.4}, "400 °C": {"prefactor_THz": 140.0, "log10_of_the_rate_per_second": {"r²SCAN": 11.6, "HSE06": 11.7, "DD-PBE0": 11.2, "HISS": 10.6, "HSE06, relaxed": 11.6}, "range_in_decades": 1.1, "H's_rate_over_D's": 2.1}}}, {"hop": "the proton moves to another O", "saddles_on_the_way": 1, "H_moves_Å": [1.57], "film's_change": {"furthest_move": "O by 0.91 Å", "move_over_0.5_Å": "1 O", "bonds_broken": "3 Zn–O", "bonds_made": "1 Ga–O"}, "saddle": {"its_unstable_mode_moves_most": "H", "hydrogen": [{"nearest_O_Å": 1.237, "next_O_Å": 1.24, "between_those_O_Å": 2.44, "nearest_O's_metals": "Ga at 1.89 Å (4 O), Ga at 1.93 Å (4 O)", "Bader_charge_e": 0.61}], "atoms_within_3.5_Å_of_the_moving_H_xyz": "H 0.00 0.00 0.00; O 0.02 -0.10 1.23; O -0.16 -0.30 -1.19; Zn -2.10 -0.73 -0.12; Zn 1.49 -1.48 -1.14; Ga 0.17 -2.01 1.51; O -1.27 -2.38 0.43; Ga 1.35 0.67 2.33; Ga -0.78 0.82 -2.62; O 1.81 -2.12 0.73; O -2.83 0.93 0.48; O -0.02 2.50 -1.93; O -0.97 3.03 0.82", "imaginary_wavenumber_cm⁻¹": 1026}, "end": {"hydrogen_is": "a hydroxyl", "hydrogen": [{"nearest_O_Å": 0.992, "next_O_Å": 1.82, "between_those_O_Å": 2.73, "nearest_O's_metals": "Ga at 1.92 Å (4 O), Ga at 1.98 Å (4 O)", "Bader_charge_e": 0.62}]}, "end_over_the_start_eV": {"r²SCAN": 0.3, "HSE06": 0.32, "DD-PBE0": 0.3, "HISS": 0.21, "HSE06, relaxed": 0.32}, "barrier_eV": {"r²SCAN": 0.52, "HSE06": 0.55, "DD-PBE0": 0.56, "HISS": 0.51, "HSE06, relaxed": 0.55}, "barrier's_range_across_methods": {"eV": 0.05, "percent_of_their_mean": 10}, "zero-point_change_eV": -0.09, "rates": {"100 °C": {"prefactor_THz": 21.0, "log10_of_the_rate_per_second": {"r²SCAN": 6.3, "HSE06": 5.9, "DD-PBE0": 5.7, "HISS": 6.4, "HSE06, relaxed": 5.8}, "range_in_decades": 0.7, "H's_rate_over_D's": 5.3}, "250 °C": {"prefactor_THz": 6.0, "log10_of_the_rate_per_second": {"r²SCAN": 7.7, "HSE06": 7.5, "DD-PBE0": 7.4, "HISS": 7.9, "HSE06, relaxed": 7.4}, "range_in_decades": 0.5, "H's_rate_over_D's": 3.3}, "400 °C": {"prefactor_THz": 3.2, "log10_of_the_rate_per_second": {"r²SCAN": 8.6, "HSE06": 8.4, "DD-PBE0": 8.3, "HISS": 8.7, "HSE06, relaxed": 8.4}, "range_in_decades": 0.4, "H's_rate_over_D's": 2.6}}}, {"hop": "the proton moves to another O", "saddles_on_the_way": 4, "at_the_highest": "a rearrangement on the way", "H_moves_Å": [4.36], "film's_change": {"furthest_move": "O by 0.86 Å", "move_over_0.5_Å": "3 O and 1 Zn", "bonds_broken": "4 Zn–O", "bonds_made": "2 Zn–O"}, "saddle": {"its_unstable_mode_moves_most": "Zn", "hydrogen": [{"nearest_O_Å": 0.982, "next_O_Å": 1.88, "between_those_O_Å": 2.6, "nearest_O's_metals": "Ga at 1.98 Å (5 O), Zn at 2.02 Å (4 O), Zn at 2.20 Å (4 O)", "Bader_charge_e": 0.61}], "atoms_within_3.5_Å_of_the_moving_H_xyz": "H 0.00 0.00 0.00; O 0.51 0.84 0.00; O -0.52 -1.03 1.48; Zn -0.48 1.46 1.64; Zn 2.25 -0.41 0.47; Ga -0.34 2.00 -1.37; O 0.86 -1.34 -1.91; O -1.17 0.51 -2.38; Ga -1.02 -2.50 0.52; Ga -0.89 -1.29 -2.49; O -1.73 -2.15 -1.12; Ga 0.62 -1.00 2.91; O 0.43 0.87 3.21; O -2.19 2.31 -1.07; O 2.36 -0.99 2.31", "imaginary_wavenumber_cm⁻¹": 98}, "end": {"hydrogen_is": "a hydroxyl", "hydrogen": [{"nearest_O_Å": 0.976, "next_O_Å": 1.88, "between_those_O_Å": 2.86, "nearest_O's_metals": "Ga at 1.85 Å (4 O), Zn at 2.07 Å (4 O)", "Bader_charge_e": 0.61}]}, "end_over_the_start_eV": {"r²SCAN": -0.23, "HSE06": -0.23, "DD-PBE0": -0.21, "HISS": -0.25, "HSE06, relaxed": -0.23}, "barrier_eV": {"r²SCAN": 0.81, "HSE06": 0.81, "DD-PBE0": 0.82, "HISS": 0.83, "HSE06, relaxed": 0.82}, "barrier's_range_across_methods": {"eV": 0.02, "percent_of_their_mean": 2}, "zero-point_change_eV": 0.01, "rates": {"100 °C": {"prefactor_THz": 0.84, "log10_of_the_rate_per_second": {"r²SCAN": 1.0, "HSE06": 0.9, "DD-PBE0": 0.8, "HISS": 0.7, "HSE06, relaxed": 0.9}, "range_in_decades": 0.3, "H's_rate_over_D's": 1.1}, "250 °C": {"prefactor_THz": 0.86, "log10_of_the_rate_per_second": {"r²SCAN": 4.2, "HSE06": 4.1, "DD-PBE0": 4.0, "HISS": 4.0, "HSE06, relaxed": 4.1}, "range_in_decades": 0.2, "H's_rate_over_D's": 1.1}, "400 °C": {"prefactor_THz": 0.86, "log10_of_the_rate_per_second": {"r²SCAN": 5.9, "HSE06": 5.8, "DD-PBE0": 5.8, "HISS": 5.7, "HSE06, relaxed": 5.8}, "range_in_decades": 0.2, "H's_rate_over_D's": 1.0}}}]}, {"charge": "−1", "start": {"hydrogen_is": "H on metal", "hydrogen": [{"nearest_O_Å": 2.798, "its_metals": "Ga at 1.54 Å (3 O)", "Bader_charge_e": -0.36}]}, "search": "22 relaxations at neighbouring places, 26 NEBs and 19 saddles", "hops": [{"hop": "H moves among the metals", "saddles_on_the_way": 1, "H_moves_Å": [3.47], "film's_change": {"furthest_move": "Ga by 2.32 Å", "move_over_0.5_Å": "2 Ga and 7 O", "bonds_broken": "2 Ga–O and 1 Zn–O", "bonds_made": "5 Ga–O and 3 Zn–O"}, "saddle": {"its_unstable_mode_moves_most": "H", "hydrogen": [{"nearest_O_Å": 2.189, "its_metals": "Ga at 1.53 Å (3 O), Zn at 2.23 Å (4 O)", "Bader_charge_e": -0.36}], "atoms_within_3.5_Å_of_the_moving_H_xyz": "H 0.00 0.00 0.00; Ga 1.01 0.40 1.07; O -2.03 -0.81 0.14; Zn -0.82 -1.79 -1.03; O 0.97 -1.79 -1.72; O 0.32 1.81 2.13; O 2.29 -0.86 1.44; O 2.39 1.57 0.49; Ga -1.71 -1.61 1.80; O -0.56 -2.78 0.89; Zn 1.42 -2.55 1.04; Ga -3.14 0.57 -0.26; O 0.30 3.27 -0.46; O -1.36 -0.32 3.05; Ga 1.30 2.98 1.04", "imaginary_wavenumber_cm⁻¹": 56}, "end": {"hydrogen_is": "H on metal", "hydrogen": [{"nearest_O_Å": 2.334, "its_metals": "Ga at 1.58 Å (4 O), Ga at 1.94 Å (4 O), Zn at 2.16 Å (4 O)", "Bader_charge_e": -0.48}]}, "end_over_the_start_eV": {"r²SCAN": 0.45, "HSE06": 0.45, "DD-PBE0": 0.46, "HISS": 0.6, "HSE06, relaxed": 0.45}, "barrier_eV": {"r²SCAN": 0.98, "HSE06": 0.94, "DD-PBE0": 0.9, "HISS": 0.92, "HSE06, relaxed": 0.94}, "barrier's_range_across_methods": {"eV": 0.08, "percent_of_their_mean": 9}, "zero-point_change_eV": 0.02, "rates": {"100 °C": {"prefactor_THz": 23.0, "log10_of_the_rate_per_second": {"r²SCAN": 0.1, "HSE06": 0.6, "DD-PBE0": 1.2, "HISS": 1.0, "HSE06, relaxed": 0.7}, "range_in_decades": 1.1, "H's_rate_over_D's": 1.0}, "250 °C": {"prefactor_THz": 30.0, "log10_of_the_rate_per_second": {"r²SCAN": 4.0, "HSE06": 4.4, "DD-PBE0": 4.8, "HISS": 4.6, "HSE06, relaxed": 4.5}, "range_in_decades": 0.8, "H's_rate_over_D's": 1.0}, "400 °C": {"prefactor_THz": 33.0, "log10_of_the_rate_per_second": {"r²SCAN": 6.2, "HSE06": 6.5, "DD-PBE0": 6.8, "HISS": 6.7, "HSE06, relaxed": 6.5}, "range_in_decades": 0.6, "H's_rate_over_D's": 1.0}}}, {"hop": "from H on metal to a hydroxyl", "saddles_on_the_way": 3, "H_moves_Å": [1.97], "film's_change": {"furthest_move": "Ga by 2.11 Å", "move_over_0.5_Å": "3 Ga, 5 Zn and 7 O", "bonds_broken": "7 Ga–O and 5 Zn–O", "bonds_made": "4 Ga–O and 4 Zn–O"}, "saddle": {"its_unstable_mode_moves_most": "H", "hydrogen": [{"nearest_O_Å": 1.29, "next_O_Å": 2.65, "between_those_O_Å": 3.38, "nearest_O's_metals": "Ga at 1.84 Å (4 O), Ga at 1.90 Å (4 O)", "Bader_charge_e": 0.18}], "atoms_within_3.5_Å_of_the_moving_H_xyz": "H 0.00 0.00 0.00; O -0.84 -0.18 0.96; Ga 0.82 -0.53 -1.53; Ga -2.35 0.81 0.60; O 1.41 -2.17 -0.59; O -0.66 -1.75 -2.18; Ga -1.00 -1.32 2.48; Zn -0.43 -2.90 -0.58; Zn -2.00 -0.35 -2.38; Zn 1.81 -2.18 1.42; O -0.22 -2.74 1.59; O 2.31 -0.52 2.20; O -3.15 0.10 -0.88; O -2.11 2.66 0.77", "imaginary_wavenumber_cm⁻¹": 1235}, "end": {"hydrogen_is": "a hydroxyl", "hydrogen": [{"nearest_O_Å": 0.986, "next_O_Å": 2.78, "between_those_O_Å": 3.51, "nearest_O's_metals": "Ga at 1.89 Å (4 O), Ga at 2.00 Å (5 O)", "Bader_charge_e": 0.56}], "trapped_electrons": {"of_the_highest_filled_level": "Ga with 3 O has 37% (and gains 1.02 e)"}}, "end_over_the_start_eV": {"r²SCAN": 2.0, "HSE06": 2.04, "DD-PBE0": 2.13, "HISS": 2.22, "HSE06, relaxed": 2.03}, "barrier_eV": {"r²SCAN": 2.31, "HSE06": 2.39, "DD-PBE0": 2.47, "HISS": 2.52, "HSE06, relaxed": 2.38}, "barrier's_range_across_methods": {"eV": 0.21, "percent_of_their_mean": 9}, "zero-point_change_eV": -0.06, "rates": {"100 °C": {"prefactor_THz": 1800.0, "log10_of_the_rate_per_second": {"r²SCAN": -16.0, "HSE06": -17.0, "DD-PBE0": -18.0, "HISS": -18.8, "HSE06, relaxed": -16.9}, "range_in_decades": 2.9, "H's_rate_over_D's": 3.9}, "250 °C": {"prefactor_THz": 750.0, "log10_of_the_rate_per_second": {"r²SCAN": -7.4, "HSE06": -8.1, "DD-PBE0": -8.9, "HISS": -9.4, "HSE06, relaxed": -8.1}, "range_in_decades": 2.0, "H's_rate_over_D's": 2.3}, "400 °C": {"prefactor_THz": 520.0, "log10_of_the_rate_per_second": {"r²SCAN": -2.6, "HSE06": -3.1, "DD-PBE0": -3.7, "HISS": -4.2, "HSE06, relaxed": -3.1}, "range_in_decades": 1.6, "H's_rate_over_D's": 1.9}}, "notes": ["At the end, in r²SCAN, the highest filled level lies over the conduction edge or within 0.3 eV of it, so in a larger cell the band may take its electrons."]}]}], "note_on_the_runs": "A run of rough relaxations has up to four, with the time of all and the steps of the longest.", "run_times": ["rough r²SCAN relaxations of a search, in our DFT code, 13 runs (169 atoms): 153 to 1,469 s each on 4 vCPUs (AMD EPYC, Intel Xeon).", "rough r²SCAN bands, with their saddles and descents, in our DFT code, 67 runs (169 atoms): 182 to 6,178 s each on 4 vCPUs (AMD EPYC, Intel Xeon).", "rough r²SCAN bands, with their saddles and descents, in our DFT code, 4 runs (169 atoms): 123 to 496 s each on 8 vCPUs (AMD EPYC, Intel Xeon).", "r²SCAN saddle search and single point, in our DFT code, 5 runs (169 atoms): 244 to 842 s each on 8 vCPUs (AMD EPYC, Intel Xeon).", "single points in HSE06, DD-PBE0, HISS, with the search for lower states, in our DFT code, 10 runs (169 atoms): 36 to 53 s each on one H100.", "HSE06 saddle search and single point, in our DFT code, 5 runs (169 atoms): 25 to 29 s each on one H100.", "r²SCAN relaxation and single point, in our DFT code, 5 runs (169 atoms): 135 to 702 s each on 8 vCPUs (AMD EPYC, Intel Xeon).", "HSE06 relaxation and single point, in our DFT code, 5 runs (169 atoms): 20 to 26 s each on one H100.", "the whole cell's rough r²SCAN force constants, by finite differences, in our DFT code, 7 runs (169 atoms): 164 to 197 s each on one H100."]}